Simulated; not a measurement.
{"property": "binding of a point defect to a dislocation", "host": "GaSb", "host_structure": "zinc-blende", "dislocation": "30° Shockley partial", "burgers_vector": "1/6⟨112⟩, 2.50 Å long", "line": "⟨110⟩", "glide_plane": "{111}", "core": "Ga core", "form": "glide set, with its core atoms paired along the line", "defect": "O in place of Sb", "series": ["Substitutes for Sb, and its vacancy, at the 30° Shockley partial (Ga core) in GaSb, by defect", "O in place of Sb at the dislocations of GaSb, by dislocation"], "definition": "The defect's energy in the perfect crystal less that at its best place found at the core, each over the same cell without it, so that a positive value means attraction. The defect is defined by the atoms added and removed, and may take any shape. The main value has the Fermi level at the middle of each method's own gap, and on each side the charge that HSE06 makes stable there, among those found. The cores' own bands keep their filling.", "cell": "A periodic cell of 576 atoms, 17.3 Å long along the line, has two straight dislocations of opposite sign, joined by a ribbon of intrinsic stacking fault. Each lies 21 Å from the nearest other, and the cell was strained to cancel its mean stress, except along the line. The two cores are chemically unlike, and can carry opposite charges, which shifts each one's electrostatic potential. One dislocation takes the defect.", "method": "Plane-wave PAW DFT in our DFT code, at 0 K, with no vibrations or spin–orbit coupling. Every run has a cutoff of 330 eV (the middle of its fade, and below the program's default for many elements), with our DFT code's larger frozen core for Sb, and Gaussian smearing of 0.01 eV. r²SCAN relaxed the structures, at its own lattice. The values in HSE06 and a dielectric-dependent r²SCAN hybrid (6.4% exact exchange, which is 1/ε∞ in r²SCAN) are single points on those. Each supercell's energy follows our DFT code's search for lower electronic states, magnetic ones included. The reference is a perfect supercell of 576 atoms with the same length along the line. Forces are under 0.02 eV/Å, at the k-point (¼, ¼, ¼). Charged cells have Kumagai and Oba's correction, with r²SCAN's static permittivity (a mean of 16.8), and the two cells are aligned by the potential at the atoms farthest from the cores. A charge counts only where our own test finds its carriers bound to the defect, and not spread through the cell or along a core. A carrier that only a hybrid's own relaxation would trap is missed.", "search": "At the core the learned potential PET-MAD made 68 relaxations, from unlike sites and from random leaps. At each charge of the main search another learned potential relaxed 48 starts. DFT relaxed 17 structures: the lowest of those and some sites picked for their strain or bonding, and at other charges its own lowest and some with a bond opened. The perfect crystal was searched likewise, with 23 in DFT.", "known_errors": "This kind of calculation missed its small check against measurements. In Si, r²SCAN binds neutral O 44% and neutral B 90% more strongly than measured, and neutral Au 53% more weakly, though measurements average over sites. A weaker check of sites, mostly against images of nitride alloys, passed with 9 of 10: in eight cases in GaN, AlN and diamond (four from one experiment) r²SCAN puts the solute on the observed side of the core, as its size alone would, and in GaN it picks the dislocation that gathers more Al, but not the one that gathers more Mg. Binding energies in other hosts, and the charge levels, are unchecked. In 15 repeats, a cell with 1.8 times the atoms changed r²SCAN's binding by 0.025 eV (3%) on average, and by up to 0.08 eV (20%) for a charged dopant in GaAs. In 5, a longer line changed it by 0.016 eV (1%) on average. In 29 random cases, two searches from different seeds, one twice as wide and neither with exchanges of atoms, gave main values within 0.05 eV in 25. For a vacancy and an interstitial in SiC they differed by 0.6 and 0.7 eV (19 and 66%). In 6 cases the energy at some charge differed by over 0.1 eV, so the other charges and the levels are less sure. On 67 bindings in 14 semiconductors, r²SCAN in VASP differed by 0.024 eV (2%) on average, and at most by 0.18 eV (43%), for Cu in InP. That leaves out five in which VASP ended in another spin state, and those in which it gave no value. In 58 tests of r²SCAN, PBEsol and RPBE on small cells, these settings gave forces within 0.5% of those at 600 eV with the default cores.", "doubts": ["A charged defect's binding here includes the electrostatic potential of a charged line, which depends on the distance to the other core, and in a real crystal on its screening.", "Some of these results are doubtful; see the notes after them."], "charge": {"at_the_core": 1, "in_the_perfect_crystal": -1}, "binding_energy_eV": {"r²SCAN": 0.95, "HSE06": 1.08, "dielectric-dependent r²SCAN hybrid": 1.02}, "agreement": "All find attraction. They span 0.13 eV, or 13% of their mean size.", "by_charge": {"+1": {"r²SCAN at the core": "3 Ga at 1.94–2.01 Å, 0.0 μB", "r²SCAN in the perfect crystal": "3 Ga at 2.01 Å, 0.0 μB", "binding_eV": {"r²SCAN": 1.03, "HSE06": 1.09}}, "0": {"r²SCAN at the core": "leaves electrons in a band", "r²SCAN in the perfect crystal": "3 Ga at 2.00 Å, 1.0 μB"}, "−1": {"r²SCAN at the core": "3 Ga at 1.92–2.01 Å, 0.0 μB", "r²SCAN in the perfect crystal": "3 Ga at 1.96–2.00 Å, 0.0 μB", "binding_eV": {"r²SCAN": 0.65, "HSE06": 0.69}}, "−2": {"r²SCAN at the core": "not calculated", "r²SCAN in the perfect crystal": "3 Ga at 1.93–2.01 Å, 1.0 μB, and metastable, as freeing carriers to a band gains 0.47 eV"}, "−3": {"r²SCAN at the core": "leaves electrons in a band", "r²SCAN in the perfect crystal": "2 Ga at 1.78–1.80 Å, 0.0 μB, and metastable, as freeing carriers to a band gains 0.41 eV"}}, "charge_levels": {"about": "Transitions between the charges that count, in eV above the perfect crystal's valence edge, so with no shallow, hydrogen-like ones. HSE06 has only the charges that r²SCAN makes stable, or nearly so, in or near its gap, at the core or in the crystal. The core's are given only within the window in which the clean core stays neutral, as judged by the clean array's bands and by opening a bond to trap two carriers.", "r²SCAN": {"crystal's_gap": 0.42, "in_the_perfect_crystal": {"+1/−1": 0.17}, "window": [0.09, 0.36], "at_the_core": "none found", "binding_eV_with_the_Fermi_level_at_the_window's_ends": [1.03, 0.65]}, "HSE06": {"crystal's_gap": 0.78, "in_the_perfect_crystal": {"+1/−1": 0.39}, "window": [0.1, 0.69], "at_the_core": {"+1/−1": 0.59}, "binding_eV_with_the_Fermi_level_at_the_window's_ends": [1.09, 0.69]}}, "by_place": {"about": "r²SCAN's binding at each unlike place that it relaxed, with the charge +1 there and in the perfect crystal.", "columns": ["x from the core's middle (Å)", "y", "the clean site's volume (% over the crystal's)", "nearest atoms", "binding (eV)"], "rows": [[0.4, 3.0, 0.5, "3 Ga at 1.94–2.01 Å", 1.03], [2.1, -0.8, 1.1, "3 Ga at 1.95–2.03 Å", 0.89], [-2.0, -0.8, 0.4, "3 Ga at 1.95–2.03 Å", 0.87], [-0.9, 6.5, -2.5, "3 Ga at 1.98–2.00 Å", 0.6], [-0.1, -4.3, 3.8, "3 Ga at 1.99–2.03 Å", 0.36], [3.0, 0.0, 9.8, "2 Ga at 1.83–1.84 Å", 0.31], [-1.8, 0.0, 0.4, "2 Ga at 1.78–1.86 Å", 0.23], [9.8, -11.4, 0.1, "3 Ga at 2.01 Å", 0.03, "between the dislocations"]]}, "structures_in_r²SCAN": {"about": "Of the main states. Atoms are given in Å from the guest, with z along the line, and at the core y normal to {111}. The crystal's nearest neighbours are 2.66 Å apart. A Löwdin charge depends on its basis, and suits only a comparison of the two places.", "clean_core": {"period_ang": 8.67, "in_8.67_ang_of_line": {"rings_of_3_4_5_or_7_atoms": {"5": 3}, "atoms_without_their_four_usual_neighbours": {"Ga bonded to 1 Ga and 3 Sb": 2}}, "shortest_and_longest_bonds_ang": {"Ga–Sb": [2.61, 2.76], "Ga–Ga": [2.51, 2.51]}, "least_and_greatest_bond_angle_deg": [87, 130]}, "at_the_core": {"ang_from_the_core's_middle": 3.1, "side": "the extra half-plane's (compressed)", "clean_site's_Voronoi_volume_percent_over_the_crystal's": 0.5, "clean_site's_neighbours": {"Ga": 4}, "electron's_potential_energy_at_the_clean_site_over_the_far_atoms'_eV": 0.29, "nearest_atoms": "3 Ga at 1.94–2.01 Å", "ang_off_its_site": 0.83, "host_atoms_that_moved_over_0.3_bonds": 0, "Lowdin_charge_e": -0.68, "moment_added_to_the_cell_muB": 0.0, "charge_correction_eV": 0.05, "atoms": ["O 0.00 0.00 0.00", "Ga 1.76 0.74 0.35", "Ga -1.26 0.87 -1.23", "Ga -0.18 -1.98 -0.33", "Sb -0.34 0.14 -3.61", "Ga -0.40 -2.36 -2.81", "Sb 3.30 -0.06 -1.69", "Sb -3.81 -0.04 -1.06", "Sb 1.92 -3.47 0.34", "Sb 3.07 0.01 2.61", "Sb 2.04 3.43 0.62", "Sb -1.55 3.53 -1.27", "Ga -1.90 1.11 3.49", "Sb -2.30 -3.29 1.14", "Ga 2.14 0.94 -3.81", "Ga 3.23 -2.75 -1.86"]}, "in_the_perfect_crystal": {"nearest_atoms": "3 Ga at 1.96–2.00 Å", "ang_off_its_site": 0.8, "host_atoms_that_moved_over_0.3_bonds": 1, "Lowdin_charge_e": -0.68, "moment_added_to_the_cell_muB": 0.0, "charge_correction_eV": 0.03, "atoms": ["O 0.00 0.00 0.00", "Ga 1.78 0.70 -0.40", "Ga -1.25 0.70 1.33", "Ga -0.76 -1.29 -1.32", "Ga -1.68 0.50 -2.90", "Sb -0.33 -0.14 3.67", "Sb 3.34 -0.14 1.58", "Sb 0.72 -3.48 1.25", "Sb 2.02 3.38 -0.63", "Sb -1.58 3.38 1.44", "Sb 3.15 -0.05 -2.69", "Sb -3.93 -0.05 1.36", "Sb 0.73 -3.35 -2.70", "Ga 2.14 0.80 3.73", "Sb -2.72 -3.35 -0.72", "Ga -0.30 -2.81 3.58", "Ga 3.24 -2.80 1.55", "Sb -1.64 3.24 -2.82", "Ga 0.86 4.39 1.51"]}}, "notes_on_the_results": {"doubts": ["Our DFT code warned of gap_may_close in HSE06 and the dielectric-dependent r²SCAN hybrid."]}, "run_times": ["r²SCAN relaxation of the host alone in the dipole's cell, with a search for lower electronic states, in our DFT code (576 atoms): 65 s on one H100.", "a search of a defect's sites and shapes, with the learned potential PET-MAD, 2 runs (576 atoms): 157 to 244 s each on 16 vCPUs (AMD EPYC).", "r²SCAN relaxation of the defect in the dipole's cell, with a search for lower electronic states, in our DFT code, 17 runs (576 atoms): 63 to 168 s each on one H100.", "relaxations with a learned potential, and not DFT, 9 runs (576 atoms): 4 to 19 s each on one shared H100.", "r²SCAN relaxation of the host after the guest has left, in the dipole's cell, with a search for lower electronic states, in our DFT code, 3 runs (576 atoms): 66 to 85 s each on one H100.", "HSE06 single point of the defect in the dipole's cell, with a search for lower electronic states, in our DFT code, 2 runs (576 atoms): 156 to 160 s each on one H100.", "HSE06 single point of the host alone in the dipole's cell, with a search for lower electronic states, in our DFT code (576 atoms): 136 s on one H100.", "r²SCAN relaxation of carriers that the clean core traps, in the dipole's cell, with a search for lower electronic states, in our DFT code, 2 runs (576 atoms): 66 to 72 s each on one H100.", "HSE06 single point of carriers that the clean core traps, in the dipole's cell, with a search for lower electronic states, in our DFT code (576 atoms): 133 s on one H100.", "dielectric-dependent r²SCAN hybrid single point of the defect in the dipole's cell, with a search for lower electronic states, in our DFT code (576 atoms): 179 s on one H100.", "dielectric-dependent r²SCAN hybrid single point of the host alone in the dipole's cell, with a search for lower electronic states, in our DFT code (576 atoms): 178 s on one H100.", "r²SCAN relaxation of the host alone in the perfect supercell, with a search for lower electronic states, in our DFT code (576 atoms): 57 s on one H100.", "r²SCAN relaxation of the defect in the perfect supercell, with a search for lower electronic states, in our DFT code, 23 runs (576 atoms): 65 to 203 s each on one H100.", "HSE06 single point of the defect in the perfect supercell, with a search for lower electronic states, in our DFT code, 3 runs (576 atoms): 151 to 164 s each on one H100.", "HSE06 single point of the host alone in the perfect supercell, with a search for lower electronic states, in our DFT code (576 atoms): 136 s on one H100.", "dielectric-dependent r²SCAN hybrid single point of the defect in the perfect supercell, with a search for lower electronic states, in our DFT code (576 atoms): 184 s on one H100.", "dielectric-dependent r²SCAN hybrid single point of the host alone in the perfect supercell, with a search for lower electronic states, in our DFT code (576 atoms): 161 s on one H100."]}